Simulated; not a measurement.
{"material": "PbGeO₃/AgSbO₃ on PbGeO₃(001)", "family": "junctions of perovskite oxides", "design": {"substrate": "PbGeO3", "face": "001", "first": "PbGeO3", "second": "AgSbO3"}, "junction": "PbGeO₃/AgSbO₃ on PbGeO₃(001)", "structure": "perovskite", "substrate": "PbGeO₃", "face": "(001)", "method": {"program": "dft", "version": "0.2.0 for most permittivities and relaxations of superlattices", "settings": "PAW at 520 eV. Each layer is relaxed in r²SCAN as a strained bulk crystal. Its band edges are those of a dielectric-dependent hybrid, which is PBE0 with its share of exact exchange set once to the inverse of the layer's electronic permittivity in r²SCAN. r²SCAN adds the shifts from a finer k-mesh and from spin–orbit coupling. The potentials at the atoms of an r²SCAN superlattice line up the two layers, whose middles are held while the interfaces relax, and the barriers are the mean of its two interfaces'."}, "check_against_measurements": {"summary": "The barrier for holes was compared with five measured junctions (Schafranek et al., 2011; Treske et al., 2015; Baniecki et al., 2017; Kim et al., 2019; Hoffmann et al., 2026), which are too few for a verdict. Two of the five are photoemission values that their authors think 0.3 and 0.4 eV too small, and two more junctions were left out since laboratories disagree. Its mean error was 0.58 eV in a value, more than the measured values' mean size of 0.34 eV, and 0.43 eV in a change between two junctions, which beats predicting no change (0.73 eV) only through one of the five. Two barriers calculated as 1.1 eV were measured as 0.16 and 0.30 eV, and one calculated as −0.54 eV as 0.15 eV. HSE06, which hadn't been chosen beforehand, did better on the same five, with 0.37 eV in a value and 0.16 eV in a change. The barrier for electrons did worse than predicting no change, with a mean error of 1.2 eV on six junctions, whose values were derived from valence offsets and gaps, or from tunnelling fits that their authors call underestimates (Kim et al., 2017 and 2019; Cho et al., 2021). Alloys and the gaps are unchecked.", "properties": {"barrier for holes": {"bar": "missed, with too few cases, an error in a change of 0.43 eV, against a bar of 0.35 and 0.73 for predicting no change, and an error in a value of 0.58 eV, against a bar of 0.17", "least_change_taken_as_resolved": "0.75 eV"}}, "failed": {"barrier for electrons": "an error in a change of 0.83 eV, against a bar of 0.13 and 0.27 for predicting no change"}}, "warnings": "An alloy is one small ordered cell, the interfaces are undoped, and the atoms don't vibrate. Whether a layer could be grown, or would relax its strain, separate or take another structure, is untested. Each bulk layer keeps a centre of inversion, so a ferroelectric is calculated unpolarised. The superlattice's free planes can polarise. In five junctions with a titanate, barring their moves in the plane changed the r²SCAN line-up by up to 0.05 eV. Relaxed in the DFT code's r²SCAN, eleven alloys' lattice constants lay from 0.1% below to 0.8% above the interpolated ones, so an alloy's strains can be out by that much. Two B cations in equal amounts are in rock-salt order, whose gap may be far from a random alloy's. The layers share an AO plane at one interface and a BO₂ plane at the other, and the barriers are the mean of the two. Those planes leave no charge even where the cations' valences differ, so any electron gas is left out.", "definitions": "The barrier for electrons is the second layer's conduction edge less the first's, and that for holes is the first's valence edge less the second's. Of the four methods, the last is the result, and the only one that the check against measurements speaks of. The substrate only sets the lattice in the plane. Strain is positive under tension, against a lattice that in an alloy is interpolated linearly between calculated ones.", "barriers_from_the_first_layer_into_the_second_eV": {"r²SCAN": {"electrons": 0.167, "holes": -0.082}, "HSE06": {"electrons": -0.082, "holes": 0.353}, "dielectric-dependent hybrid": {"electrons": 0.068, "holes": 0.278}, "that hybrid with spin–orbit coupling": {"electrons": 0.102, "holes": 0.215}}, "calculated_alignment": "straddling (type I)", "layers": [{"material": "PbGeO₃", "is_an_ordered_model_of_an_alloy": false, "strains_along_the_cell_vectors_in_the_plane_percent": [0.0, 0.0], "principal_strains_in_the_plane_percent": [-0.0, -0.0], "strain_along_the_growth_percent": -0.01, "mean_bonds_A": {"Ge–O": 1.92}, "mean_B_O_B_angles_degrees": {"in the plane": 179.7, "across the plane": 179.7}, "electronic_permittivity_r2scan": 6.1, "share_of_exact_exchange": 0.164, "orbitals_of_the_edges_r2scan": {"valence": {"O 2p": 0.606, "Ge 4p": 0.013, "Pb 6s": 0.376}, "conduction": {"O 2s": 0.262, "Ge 4s": 0.735}}, "gap_eV": {"r²SCAN": 0.155, "HSE06": 0.862, "dielectric-dependent hybrid": 0.851, "that hybrid with spin–orbit coupling": 0.824}, "structure_before_relaxing_A": {"symbols": ["O", "O", "O", "O", "O", "O", "O", "O", "O", "O", "O", "O", "Ge", "Ge", "Ge", "Ge", "Pb", "Pb", "Pb", "Pb"], "cell": [[5.431, 0.0, 0.0], [0.0, 5.431, 0.0], [0.0, 0.0, 7.681]], "positions": [[1.221975, 1.493525, -0.192015], [3.937475, 1.221975, 0.192015], [1.493525, 4.209025, -0.192015], [4.209025, 3.937475, 0.192015], [0.271564, 0.0, 1.92025], [2.443936, 2.7155, 1.92025], [1.221975, 1.493525, 4.032515], [3.937475, 1.221975, 3.648485], [1.493525, 4.209025, 4.032515], [4.209025, 3.937475, 3.648485], [-0.271564, 0.0, 5.76075], [2.987064, 2.7155, 5.76075], [0.0, 0.0, 0.0], [2.7155, 2.7155, 0.0], [0.0, 0.0, 3.8405], [2.7155, 2.7155, 3.8405], [2.7155, 0.0, 1.92025], [0.0, 2.7155, 1.92025], [2.7155, 0.0, 5.76075], [0.0, 2.7155, 5.76075]]}, "structure_after_relaxing_A": {"symbols": ["O", "O", "O", "O", "O", "O", "O", "O", "O", "O", "O", "O", "Ge", "Ge", "Ge", "Ge", "Pb", "Pb", "Pb", "Pb"], "cell": [[5.431, 0.0, 0.0], [0.0, 5.431, 0.0], [0.0, 0.0, 7.680374]], "positions": [[1.356601, 1.358948, 7.676482], [4.072101, 1.356552, 0.003892], [1.358899, 4.074448, 7.676482], [4.074399, 4.072052, 0.003892], [0.005403, 0.000157, 1.920093], [2.710097, 2.715657, 1.920093], [1.356601, 1.358948, 3.844079], [4.072101, 1.356552, 3.836295], [1.358899, 4.074448, 3.844079], [4.074399, 4.072052, 3.836295], [5.425597, -0.000157, 5.76028], [2.720903, 2.715343, 5.76028], [-0.0, 0.0, 0.0], [2.7155, 2.7155, 0.0], [-0.0, 0.0, 3.840187], [2.7155, 2.7155, 3.840187], [2.71543, 0.000475, 1.920093], [7e-05, 2.715975, 1.920093], [2.71557, -0.000475, 5.76028], [-7e-05, 2.715025, 5.76028]]}}, {"material": "AgSbO₃", "is_an_ordered_model_of_an_alloy": false, "strains_along_the_cell_vectors_in_the_plane_percent": [-1.63, -1.63], "principal_strains_in_the_plane_percent": [-1.63, -1.63], "strain_along_the_growth_percent": 1.32, "mean_bonds_A": {"Sb–O": 1.987}, "mean_B_O_B_angles_degrees": {"in the plane": 152.6, "across the plane": 159.8}, "electronic_permittivity_r2scan": 5.71, "share_of_exact_exchange": 0.175, "orbitals_of_the_edges_r2scan": {"valence": {"O 2p": 0.383, "Ag 4d": 0.609}, "conduction": {"O 2s": 0.191, "O 2p": 0.334, "Sb 5s": 0.231, "Ag 5s": 0.158, "Ag 4d": 0.083}}, "gap_eV": {"r²SCAN": 0.241, "HSE06": 1.133, "dielectric-dependent hybrid": 1.197, "that hybrid with spin–orbit coupling": 1.142}, "structure_before_relaxing_A": {"symbols": ["O", "O", "O", "O", "O", "O", "O", "O", "O", "O", "O", "O", "Sb", "Sb", "Sb", "Sb", "Ag", "Ag", "Ag", "Ag"], "cell": [[5.431, 0.0, 0.0], [0.0, 5.431, 0.0], [0.0, 0.0, 7.885379]], "positions": [[1.221975, 1.493525, -0.197131], [3.937475, 1.221975, 0.197131], [1.493525, 4.209025, -0.197131], [4.209025, 3.937475, 0.197131], [0.271554, 0.0, 1.971345], [2.443946, 2.7155, 1.971345], [1.493525, 1.221975, 4.139821], [4.209025, 1.493525, 3.745558], [1.221975, 3.937475, 4.139821], [3.937475, 4.209025, 3.745558], [-0.271554, 0.0, 5.914034], [2.987054, 2.7155, 5.914034], [0.0, 0.0, 0.0], [2.7155, 2.7155, 0.0], [0.0, 0.0, 3.942689], [2.7155, 2.7155, 3.942689], [2.7155, 0.0, 1.971345], [0.0, 2.7155, 1.971345], [2.7155, 0.0, 5.914034], [0.0, 2.7155, 5.914034]]}, "structure_after_relaxing_A": {"symbols": ["O", "O", "O", "O", "O", "O", "O", "O", "O", "O", "O", "O", "Sb", "Sb", "Sb", "Sb", "Ag", "Ag", "Ag", "Ag"], "cell": [[5.431, 0.0, 0.0], [0.0, 5.431, 0.0], [0.0, 0.038611, 7.910794]], "positions": [[1.078206, 1.676165, 7.661279], [3.793706, 1.077946, 0.249515], [1.637294, 4.391665, 7.661279], [4.352794, 3.793446, 0.249515], [0.351732, 0.009653, 1.977699], [2.363768, 2.725153, 1.977699], [1.637294, 1.097251, 4.204912], [4.352794, 1.65686, 3.705882], [1.078206, 3.812751, 4.204912], [3.793706, 4.37236, 3.705882], [5.079268, 0.028958, 5.933096], [3.067232, 2.744458, 5.933096], [-0.0, -0.0, -0.0], [2.7155, 2.7155, -0.0], [-0.0, 0.019305, 3.955397], [2.7155, 2.734805, 3.955397], [2.702487, 0.009653, 1.977699], [0.013013, 2.725153, 1.977699], [2.728513, 0.028958, 5.933096], [-0.013013, 2.744458, 5.933096]]}}], "superlattice": {"thicknesses_A": {"AgSbO₃": 21.8, "PbGeO₃": 25.0}, "atoms_held": [1, 3, 6, 8, 11, 14, 17, 20, 23, 26, 29, 31, 34, 36, 39, 42, 45, 48, 51, 53, 56, 59, 63, 66, 70, 73, 76, 79, 82, 85, 89, 92, 95, 98, 102, 105, 108, 111, 115, 118], "structure_before_relaxing_A": {"symbols": ["O", "O", "O", "O", "O", "O", "O", "O", "O", "O", "O", "O", "O", "O", "O", "O", "O", "O", "O", "O", "O", "O", "O", "O", "O", "O", "O", "O", "O", "O", "O", "O", "O", "Sb", "Sb", "Sb", "Sb", "Sb", "Sb", "Sb", "Sb", "Sb", "Sb", "Sb", "Ag", "Ag", "Ag", "Ag", "Ag", "Ag", "Ag", "Ag", "Ag", "Ag", "Ag", "O", "O", "O", "O", "O", "O", "O", "O", "O", "O", "O", "O", "O", "O", "O", "O", "O", "O", "O", "O", "O", "O", "O", "O", "O", "O", "O", "O", "O", "O", "O", "O", "O", "O", "O", "O", "O", "O", "O", "Ge", "Ge", "Ge", "Ge", "Ge", "Ge", "Ge", "Ge", "Ge", "Ge", "Ge", "Ge", "Ge", "Pb", "Pb", "Pb", "Pb", "Pb", "Pb", "Pb", "Pb", "Pb", "Pb", "Pb", "Pb", "Pb"], "cell": [[5.431, 0.0, 0.0], [0.0, 5.431, 0.0], [0.0, 0.10618, 46.715899]], "positions": [[1.078206, 1.743734, 46.466384], [1.078206, 1.676165, 7.661279], [1.078206, 1.714776, 15.572073], [3.793706, 1.116557, 8.160309], [3.793706, 1.155168, 16.071103], [1.637294, 4.459234, 46.466384], [1.637294, 4.391665, 7.661279], [1.637294, 4.430276, 15.572073], [4.352794, 3.832057, 8.160309], [4.352794, 3.870668, 16.071103], [0.351732, 0.009653, 1.977699], [0.351732, 0.048264, 9.888493], [0.351732, 0.086875, 17.799287], [2.363768, 2.725153, 1.977699], [2.363768, 2.763764, 9.888493], [2.363768, 2.802375, 17.799287], [1.637294, 1.097251, 4.204912], [1.637294, 1.135862, 12.115706], [1.637294, 1.174473, 20.0265], [4.352794, 1.65686, 3.705882], [4.352794, 1.695471, 11.616676], [4.352794, 1.734082, 19.52747], [1.078206, 3.812751, 4.204912], [1.078206, 3.851362, 12.115706], [1.078206, 3.889973, 20.0265], [3.793706, 4.37236, 3.705882], [3.793706, 4.410971, 11.616676], [3.793706, 4.449582, 19.52747], [5.079268, 0.028958, 5.933096], [5.079268, 0.067569, 13.84389], [3.067232, 2.744458, 5.933096], [3.067232, 2.783069, 13.84389], [3.067232, 2.82168, 21.754684], [0.0, 0.0, -0.0], [0.0, 0.038611, 7.910794], [0.0, 0.077222, 15.821588], [2.7155, 2.754111, 7.910794], [2.7155, 2.792722, 15.821588], [0.0, 0.019305, 3.955397], [0.0, 0.057916, 11.866191], [0.0, 0.096527, 19.776985], [2.7155, 2.734805, 3.955397], [2.7155, 2.773416, 11.866191], [2.7155, 2.812027, 19.776985], [2.702487, 0.009653, 1.977699], [2.702487, 0.048264, 9.888493], [2.702487, 0.086875, 17.799287], [0.013013, 2.725153, 1.977699], [0.013013, 2.763764, 9.888493], [0.013013, 2.802375, 17.799287], [2.728513, 0.028958, 5.933096], [2.728513, 0.067569, 13.84389], [5.417987, 2.744458, 5.933096], [5.417987, 2.783069, 13.84389], [5.417987, 2.82168, 21.754684], [1.356601, 1.465128, 23.670885], [1.356601, 1.465128, 31.351259], [1.356601, 1.465128, 39.031633], [4.072101, 1.462732, 23.678669], [4.072101, 1.462732, 31.359043], [4.072101, 1.462732, 39.039417], [4.072101, 1.356552, 0.003892], [1.358899, 4.180628, 23.670885], [1.358899, 4.180628, 31.351259], [1.358899, 4.180628, 39.031633], [4.074399, 4.178232, 23.678669], [4.074399, 4.178232, 31.359043], [4.074399, 4.178232, 39.039417], [4.074399, 4.072052, 0.003892], [0.005403, 0.106337, 25.59487], [0.005403, 0.106337, 33.275244], [0.005403, 0.106337, 40.955618], [2.710097, 2.821837, 25.59487], [2.710097, 2.821837, 33.275244], [2.710097, 2.821837, 40.955618], [1.356601, 1.465128, 27.518856], [1.356601, 1.465128, 35.19923], [1.356601, 1.465128, 42.879604], [4.072101, 1.462732, 27.511072], [4.072101, 1.462732, 35.191446], [4.072101, 1.462732, 42.87182], [1.358899, 4.180628, 27.518856], [1.358899, 4.180628, 35.19923], [1.358899, 4.180628, 42.879604], [4.074399, 4.178232, 27.511072], [4.074399, 4.178232, 35.191446], [4.074399, 4.178232, 42.87182], [5.425597, 0.106023, 21.754683], [5.425597, 0.106023, 29.435057], [5.425597, 0.106023, 37.115431], [5.425597, 0.106023, 44.795805], [2.720903, 2.821523, 29.435057], [2.720903, 2.821523, 37.115431], [2.720903, 2.821523, 44.795805], [0.0, 0.10618, 23.674777], [0.0, 0.10618, 31.355151], [0.0, 0.10618, 39.035525], [2.7155, 2.82168, 23.674777], [2.7155, 2.82168, 31.355151], [2.7155, 2.82168, 39.035525], [2.7155, 2.7155, 0.0], [0.0, 0.10618, 27.514964], [0.0, 0.10618, 35.195338], [0.0, 0.10618, 42.875712], [2.7155, 2.82168, 27.514964], [2.7155, 2.82168, 35.195338], [2.7155, 2.82168, 42.875712], [2.71543, 0.106655, 25.59487], [2.71543, 0.106655, 33.275244], [2.71543, 0.106655, 40.955618], [7e-05, 2.822155, 25.59487], [7e-05, 2.822155, 33.275244], [7e-05, 2.822155, 40.955618], [2.71557, 0.105705, 21.754683], [2.71557, 0.105705, 29.435057], [2.71557, 0.105705, 37.115431], [2.71557, 0.105705, 44.795805], [5.43093, 2.821205, 29.435057], [5.43093, 2.821205, 37.115431], [5.43093, 2.821205, 44.795805]]}, "structure_after_relaxing_A": {"symbols": ["O", "O", "O", "O", "O", "O", "O", "O", "O", "O", "O", "O", "O", "O", "O", "O", "O", "O", "O", "O", "O", "O", "O", "O", "O", "O", "O", "O", "O", "O", "O", "O", "O", "Sb", "Sb", "Sb", "Sb", "Sb", "Sb", "Sb", "Sb", "Sb", "Sb", "Sb", "Ag", "Ag", "Ag", "Ag", "Ag", "Ag", "Ag", "Ag", "Ag", "Ag", "Ag", "O", "O", "O", "O", "O", "O", "O", "O", "O", "O", "O", "O", "O", "O", "O", "O", "O", "O", "O", "O", "O", "O", "O", "O", "O", "O", "O", "O", "O", "O", "O", "O", "O", "O", "O", "O", "O", "O", "O", "Ge", "Ge", "Ge", "Ge", "Ge", "Ge", "Ge", "Ge", "Ge", "Ge", "Ge", "Ge", "Ge", "Pb", "Pb", "Pb", "Pb", "Pb", "Pb", "Pb", "Pb", "Pb", "Pb", "Pb", "Pb", "Pb"], "cell": [[5.431, 0.0, 0.0], [0.0, 5.431, 0.0], [0.0, 0.10618, 46.715899]], "positions": [[1.249497, 1.609956, 46.569045], [1.078206, 1.676165, 7.661279], [1.069727, 1.721967, 15.608667], [3.793706, 1.116557, 8.160309], [3.787324, 1.154466, 16.085197], [1.527388, 4.267634, 46.57332], [1.637294, 4.391665, 7.661279], [1.637216, 4.434891, 15.557707], [4.352794, 3.832057, 8.160309], [4.363487, 3.858801, 16.037322], [0.347524, -0.032975, 2.036563], [0.351732, 0.048264, 9.888493], [0.310013, 0.023792, 17.792385], [2.387859, 2.693117, 1.982054], [2.363768, 2.763764, 9.888493], [2.393952, 2.898819, 17.792568], [1.636854, 1.09452, 4.214018], [1.637294, 1.135862, 12.115706], [1.659204, 1.172898, 19.849031], [4.36163, 1.656123, 3.706699], [4.352794, 1.695471, 11.616676], [4.357874, 1.741361, 19.53883], [1.077463, 3.809019, 4.217731], [1.078206, 3.851362, 12.115706], [1.087402, 3.900901, 20.067157], [3.789279, 4.376989, 3.710167], [3.793706, 4.410971, 11.616676], [3.787555, 4.473726, 19.635615], [5.069482, 0.026243, 5.949397], [5.079268, 0.067569, 13.84389], [3.068957, 2.741707, 5.934077], [3.067232, 2.783069, 13.84389], [2.951249, 2.76045, 21.755519], [0.006935, -0.015156, 0.111846], [0.0, 0.038611, 7.910794], [-0.004426, 0.074059, 15.815987], [2.7155, 2.754111, 7.910794], [2.716559, 2.798008, 15.815271], [-0.003166, 0.016638, 3.99408], [0.0, 0.057916, 11.866191], [0.015093, 0.102269, 19.766728], [2.7154, 2.732317, 3.947158], [2.7155, 2.773416, 11.866191], [2.715599, 2.819641, 19.766968], [2.735221, 0.026296, 1.941934], [2.702487, 0.048264, 9.888493], [2.706046, 0.077127, 17.793984], [0.001786, 2.727502, 1.939854], [0.013013, 2.763764, 9.888493], [0.017936, 2.802452, 17.803431], [2.72169, 0.026351, 5.93451], [2.728513, 0.067569, 13.84389], [5.414945, 2.740074, 5.934915], [5.417987, 2.783069, 13.84389], [5.43169, 2.801715, 21.899214], [1.367169, 1.459859, 23.642653], [1.356601, 1.465128, 31.351259], [1.356925, 1.467541, 39.012122], [4.039427, 1.421838, 23.802245], [4.072101, 1.462732, 31.359043], [4.072695, 1.46529, 39.048798], [3.854126, 1.182253, 0.163462], [1.364063, 4.180372, 23.597679], [1.358899, 4.180628, 31.351259], [1.360781, 4.181325, 39.012251], [4.066877, 4.186857, 23.741854], [4.074399, 4.178232, 31.359043], [4.073114, 4.179862, 39.048955], [4.222082, 3.829297, 0.167447], [0.061926, 0.081564, 25.60484], [0.005403, 0.106337, 33.275244], [0.043092, 0.112295, 40.931749], [2.656977, 2.838596, 25.605138], [2.710097, 2.821837, 33.275244], [2.671828, 2.828696, 40.95515], [1.359115, 1.462446, 27.544755], [1.356601, 1.465128, 35.19923], [1.356167, 1.454023, 42.912388], [4.075437, 1.462288, 27.488272], [4.072101, 1.462732, 35.191446], [4.093846, 1.473717, 42.804602], [1.355926, 4.174022, 27.563563], [1.358899, 4.180628, 35.19923], [1.342777, 4.183001, 42.911706], [4.075497, 4.177108, 27.505387], [4.074399, 4.178232, 35.191446], [4.066349, 4.203794, 42.803448], [5.291201, 0.230457, 21.756222], [5.410806, 0.110969, 29.439962], [5.425597, 0.106023, 37.115431], [5.315377, 0.098391, 44.794326], [2.737655, 2.814955, 29.439918], [2.720903, 2.821523, 37.115431], [2.834471, 2.811928, 44.776539], [-0.002327, 0.106946, 23.684054], [0.0, 0.10618, 31.355151], [0.004934, 0.105501, 39.023745], [2.729944, 2.814667, 23.684373], [2.7155, 2.82168, 31.355151], [2.712076, 2.821018, 39.030421], [2.686901, 2.708622, 0.138205], [0.008264, 0.103143, 27.521635], [0.0, 0.10618, 35.195338], [-0.00842, 0.105641, 42.833023], [2.711477, 2.822339, 27.521563], [2.7155, 2.82168, 35.195338], [2.727353, 2.824172, 42.884406], [2.725691, 0.106653, 25.632659], [2.71543, 0.106655, 33.275244], [2.719549, 0.098238, 40.934512], [0.00354, 2.823542, 25.583528], [7e-05, 2.822155, 33.275244], [0.002158, 2.813598, 40.934398], [2.725471, 0.097237, 21.95974], [2.718261, 0.106171, 29.441754], [2.71557, 0.105705, 37.115431], [2.704786, 0.131458, 44.745704], [5.429631, 2.820266, 29.432779], [5.43093, 2.821205, 37.115431], [5.427393, 2.832994, 44.742881]]}}, "run_times": ["r²SCAN relaxation of a strained layer in the DFT code, 4 runs (20 atoms): 26 to 44 s each on 16 vCPUs (AMD EPYC).", "r²SCAN bands and permittivity of a strained layer in the DFT code, 2 runs (20 atoms): 66 to 84 s each on 16 vCPUs (AMD EPYC).", "r²SCAN, HSE06, dielectric-dependent hybrid and spin–orbit levels of a strained layer in the DFT code, 2 runs (20 atoms): 175 to 219 s each on 16 vCPUs (Intel Xeon).", "r²SCAN relaxation of the superlattice (120 atoms): 189 s on 16 vCPUs (AMD EPYC)."]}